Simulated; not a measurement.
{"series": "A free film of a compound in the phase polar orthorhombic (Pca2₁) with (100) faces, 6 layers of cations thick, in a 1×2 cell, at its crystal's own lattice, bare, doped with 1 × (1 Ca for the host's cation and 1 O vacancy) in the cell", "what_changes": "the compound", "about": "These values are gathered from the members' own records, and the series may have further members that aren't given here. A pair of members is compared in the methods that have both. The methods disagree on it if two put it in opposite orders, each by more than any stated margin, and it's otherwise too close to tell if one is within that margin. Signs are counted likewise. A percentage is null where the mean size is within the margin. Agreement between methods doesn't show that they're right.", "quantities": [{"quantity": "the segregation energy from the middle to the top layer, in eV for each atom of the first-named dopant", "methods_and_checks": ["Single points, in VASP unless another code is named, on r²SCAN+rVV10 structures that the learned potential PET-MAD searched, at 0 K with static nuclei. One-shot HSE06 is HSE06's energy and levels on r²SCAN+rVV10's orbitals, without self-consistency. Each member is in the lowest form that was found to keep its phase and its dopants' depth, and their sites in those needn't be alike. r²SCAN+rVV10's segregation energies, against 4 estimated from annealed surfaces (Y in ZrO2 and Al2O3, Ca in MgO and Mg in Al2O3): 143% off on average (our mark is 50%), and 3 are too large in size; 4 of 4 have the right sign. This missed our marks. Their trends across dopants, and the solution energies, are unchecked. A search with twice the effort, from another seed, found a lower form, by over 0.05 eV a cell, in 3 of 35 of the dopants' depths that keep their phase. The largest gain was 1.05 eV a cell, or 70% of their mean solution energy."], "members": [{"member": "HfO2", "note": "Its record lists doubts. With the dopants in the second layer, the O vacancy has ended at or partly at the top face, so the values there include its own segregation. With the dopants in the middle, the bonds of a face's layer change by 0.44 Å, though the film passes our mark, so the values that count from it include that rearrangement.", "r²SCAN+rVV10": -1.561, "r²SCAN": -1.415, "PBEsol": -1.375, "LDA": -1.501, "one-shot HSE06": -1.314}, {"member": "ZrO2", "note": "Its record lists doubts. With the dopants in the second layer, the O vacancy has ended at or partly at the top face, so the values there include its own segregation. With the dopants in the middle, the bonds of a face's layer change by 0.38 Å, though the film passes our mark, so the values that count from it include that rearrangement.", "r²SCAN+rVV10": -1.237, "r²SCAN": -1.123, "PBEsol": -1.164, "LDA": -1.363, "one-shot HSE06": -1.143}, {"member": "Hf0.5Zr0.5O2", "note": "Its record lists doubts. With the dopants in the middle, a lower form only narrowly fails our mark for keeping the phase, so no value here counts from there. With the dopants in the second layer, the O vacancy has ended at or partly at the top face, so the values there include its own segregation. With the dopants in the middle, the bonds of a face's layer change by 0.31 Å, though the film passes our mark, so the values that count from it include that rearrangement."}], "agreement": {"margin": 0.03, "all methods": {"on_each_member's_sign": {"agree": 2, "disagree": 0}, "on_each_pair's_order": {"agree": 1, "disagree": 0}}, "r²SCAN against r²SCAN+rVV10": {"on_each_member's_sign": {"agree": 2, "disagree": 0}, "on_each_pair's_order": {"agree": 1, "disagree": 0}, "mean_difference": 0.13, "mean_absolute_difference_as_percent_of_the_mean_size": 9.3, "mean_absolute_difference_in_changes_between_members_as_percent_of_their_mean_size": 9.9}, "PBEsol against r²SCAN+rVV10": {"on_each_member's_sign": {"agree": 2, "disagree": 0}, "on_each_pair's_order": {"agree": 1, "disagree": 0}, "mean_difference": 0.13, "mean_absolute_difference_as_percent_of_the_mean_size": 9.3, "mean_absolute_difference_in_changes_between_members_as_percent_of_their_mean_size": 34.9}, "LDA against r²SCAN+rVV10": {"on_each_member's_sign": {"agree": 2, "disagree": 0}, "on_each_pair's_order": {"agree": 1, "disagree": 0}, "mean_difference": -0.033, "mean_absolute_difference_as_percent_of_the_mean_size": 6.6, "mean_absolute_difference_in_changes_between_members_as_percent_of_their_mean_size": 57.4}, "one-shot HSE06 against r²SCAN+rVV10": {"on_each_member's_sign": {"agree": 2, "disagree": 0}, "on_each_pair's_order": {"agree": 1, "disagree": 0}, "mean_difference": 0.17, "mean_absolute_difference_as_percent_of_the_mean_size": 12.2, "mean_absolute_difference_in_changes_between_members_as_percent_of_their_mean_size": 47.2}}}, {"quantity": "the segregation energy from the middle to the second layer, in eV for each atom of the first-named dopant", "methods_and_checks": ["Single points, in VASP unless another code is named, on r²SCAN+rVV10 structures that the learned potential PET-MAD searched, at 0 K with static nuclei. One-shot HSE06 is HSE06's energy and levels on r²SCAN+rVV10's orbitals, without self-consistency. Each member is in the lowest form that was found to keep its phase and its dopants' depth, and their sites in those needn't be alike. r²SCAN+rVV10's segregation energies, against 4 estimated from annealed surfaces (Y in ZrO2 and Al2O3, Ca in MgO and Mg in Al2O3): 143% off on average (our mark is 50%), and 3 are too large in size; 4 of 4 have the right sign. This missed our marks. Their trends across dopants, and the solution energies, are unchecked. A search with twice the effort, from another seed, found a lower form, by over 0.05 eV a cell, in 3 of 35 of the dopants' depths that keep their phase. The largest gain was 1.05 eV a cell, or 70% of their mean solution energy."], "members": [{"member": "HfO2", "note": "Its record lists doubts. With the dopants in the second layer, the O vacancy has ended at or partly at the top face, so the values there include its own segregation. With the dopants in the middle, the bonds of a face's layer change by 0.44 Å, though the film passes our mark, so the values that count from it include that rearrangement.", "r²SCAN+rVV10": -0.747, "r²SCAN": -0.653, "PBEsol": -0.726, "LDA": -0.838, "one-shot HSE06": -0.63}, {"member": "ZrO2", "note": "Its record lists doubts. With the dopants in the second layer, the O vacancy has ended at or partly at the top face, so the values there include its own segregation. With the dopants in the middle, the bonds of a face's layer change by 0.38 Å, though the film passes our mark, so the values that count from it include that rearrangement.", "r²SCAN+rVV10": -0.556, "r²SCAN": -0.481, "PBEsol": -0.597, "LDA": -0.7, "one-shot HSE06": -0.522}, {"member": "Hf0.5Zr0.5O2", "note": "Its record lists doubts. With the dopants in the middle, a lower form only narrowly fails our mark for keeping the phase, so no value here counts from there. With the dopants in the second layer, the O vacancy has ended at or partly at the top face, so the values there include its own segregation. With the dopants in the middle, the bonds of a face's layer change by 0.31 Å, though the film passes our mark, so the values that count from it include that rearrangement."}], "agreement": {"margin": 0.03, "all methods": {"on_each_member's_sign": {"agree": 2, "disagree": 0}, "on_each_pair's_order": {"agree": 1, "disagree": 0}}, "r²SCAN against r²SCAN+rVV10": {"on_each_member's_sign": {"agree": 2, "disagree": 0}, "on_each_pair's_order": {"agree": 1, "disagree": 0}, "mean_difference": 0.0845, "mean_absolute_difference_as_percent_of_the_mean_size": 13.0, "mean_absolute_difference_in_changes_between_members_as_percent_of_their_mean_size": 9.9}, "PBEsol against r²SCAN+rVV10": {"on_each_member's_sign": {"agree": 2, "disagree": 0}, "on_each_pair's_order": {"agree": 1, "disagree": 0}, "mean_difference": -0.01, "mean_absolute_difference_as_percent_of_the_mean_size": 4.8, "mean_absolute_difference_in_changes_between_members_as_percent_of_their_mean_size": 32.5}, "LDA against r²SCAN+rVV10": {"on_each_member's_sign": {"agree": 2, "disagree": 0}, "on_each_pair's_order": {"agree": 1, "disagree": 0}, "mean_difference": -0.117, "mean_absolute_difference_as_percent_of_the_mean_size": 18.0, "mean_absolute_difference_in_changes_between_members_as_percent_of_their_mean_size": 27.7}, "one-shot HSE06 against r²SCAN+rVV10": {"on_each_member's_sign": {"agree": 2, "disagree": 0}, "on_each_pair's_order": {"agree": 1, "disagree": 0}, "mean_difference": 0.0755, "mean_absolute_difference_as_percent_of_the_mean_size": 11.6, "mean_absolute_difference_in_changes_between_members_as_percent_of_their_mean_size": 43.5}}}, {"quantity": "the segregation energy from the second to the top layer, in eV for each atom of the first-named dopant", "methods_and_checks": ["Single points, in VASP unless another code is named, on r²SCAN+rVV10 structures that the learned potential PET-MAD searched, at 0 K with static nuclei. One-shot HSE06 is HSE06's energy and levels on r²SCAN+rVV10's orbitals, without self-consistency. Each member is in the lowest form that was found to keep its phase and its dopants' depth, and their sites in those needn't be alike. r²SCAN+rVV10's segregation energies, against 4 estimated from annealed surfaces (Y in ZrO2 and Al2O3, Ca in MgO and Mg in Al2O3): 143% off on average (our mark is 50%), and 3 are too large in size; 4 of 4 have the right sign. This missed our marks. Their trends across dopants, and the solution energies, are unchecked. A search with twice the effort, from another seed, found a lower form, by over 0.05 eV a cell, in 3 of 35 of the dopants' depths that keep their phase. The largest gain was 1.05 eV a cell, or 70% of their mean solution energy."], "members": [{"member": "HfO2", "note": "Its record lists doubts. With the dopants in the second layer, the O vacancy has ended at or partly at the top face, so the values there include its own segregation. With the dopants in the middle, the bonds of a face's layer change by 0.44 Å, though the film passes our mark, so the values that count from it include that rearrangement.", "r²SCAN+rVV10": -0.813, "r²SCAN": -0.762, "PBEsol": -0.649, "LDA": -0.663, "one-shot HSE06": -0.684}, {"member": "ZrO2", "note": "Its record lists doubts. With the dopants in the second layer, the O vacancy has ended at or partly at the top face, so the values there include its own segregation. With the dopants in the middle, the bonds of a face's layer change by 0.38 Å, though the film passes our mark, so the values that count from it include that rearrangement.", "r²SCAN+rVV10": -0.68, "r²SCAN": -0.641, "PBEsol": -0.566, "LDA": -0.663, "one-shot HSE06": -0.621}, {"member": "Hf0.5Zr0.5O2", "note": "Its record lists doubts. With the dopants in the middle, a lower form only narrowly fails our mark for keeping the phase, so no value here counts from there. With the dopants in the second layer, the O vacancy has ended at or partly at the top face, so the values there include its own segregation. With the dopants in the middle, the bonds of a face's layer change by 0.31 Å, though the film passes our mark, so the values that count from it include that rearrangement.", "r²SCAN+rVV10": -0.851, "r²SCAN": -0.786, "PBEsol": -0.674, "LDA": -0.756, "one-shot HSE06": -0.682}], "agreement": {"margin": 0.03, "all methods": {"on_each_member's_sign": {"agree": 3, "disagree": 0}, "on_each_pair's_order": {"agree": 1, "disagree": 0, "too_close_to_tell": 2}}, "r²SCAN against r²SCAN+rVV10": {"on_each_member's_sign": {"agree": 3, "disagree": 0}, "on_each_pair's_order": {"agree": 2, "disagree": 0, "too_close_to_tell": 1}, "mean_difference": 0.0517, "mean_absolute_difference_as_percent_of_the_mean_size": 6.6, "mean_absolute_difference_in_changes_between_members_as_percent_of_their_mean_size": 15.2}, "PBEsol against r²SCAN+rVV10": {"on_each_member's_sign": {"agree": 3, "disagree": 0}, "on_each_pair's_order": {"agree": 2, "disagree": 0, "too_close_to_tell": 1}, "mean_difference": 0.152, "mean_absolute_difference_as_percent_of_the_mean_size": 19.4, "mean_absolute_difference_in_changes_between_members_as_percent_of_their_mean_size": 36.8}, "LDA against r²SCAN+rVV10": {"on_each_member's_sign": {"agree": 3, "disagree": 0}, "on_each_pair's_order": {"agree": 2, "disagree": 0, "too_close_to_tell": 1}, "mean_difference": 0.0873, "mean_absolute_difference_as_percent_of_the_mean_size": 11.2, "mean_absolute_difference_in_changes_between_members_as_percent_of_their_mean_size": 77.8}, "one-shot HSE06 against r²SCAN+rVV10": {"on_each_member's_sign": {"agree": 3, "disagree": 0}, "on_each_pair's_order": {"agree": 2, "disagree": 0, "too_close_to_tell": 1}, "mean_difference": 0.119, "mean_absolute_difference_as_percent_of_the_mean_size": 15.2, "mean_absolute_difference_in_changes_between_members_as_percent_of_their_mean_size": 64.3}}}, {"quantity": "the solution energy in the middle, against the dopants' and the host's own compounds, in eV for each atom of the first-named dopant", "methods_and_checks": ["Single points, in VASP unless another code is named, on r²SCAN+rVV10 structures that the learned potential PET-MAD searched, at 0 K with static nuclei. One-shot HSE06 is HSE06's energy and levels on r²SCAN+rVV10's orbitals, without self-consistency. Each member is in the lowest form that was found to keep its phase and its dopants' depth, and their sites in those needn't be alike. r²SCAN+rVV10's segregation energies, against 4 estimated from annealed surfaces (Y in ZrO2 and Al2O3, Ca in MgO and Mg in Al2O3): 143% off on average (our mark is 50%), and 3 are too large in size; 4 of 4 have the right sign. This missed our marks. Their trends across dopants, and the solution energies, are unchecked. A search with twice the effort, from another seed, found a lower form, by over 0.05 eV a cell, in 3 of 35 of the dopants' depths that keep their phase. The largest gain was 1.05 eV a cell, or 70% of their mean solution energy."], "members": [{"member": "HfO2", "note": "Its record lists doubts. With the dopants in the second layer, the O vacancy has ended at or partly at the top face, so the values there include its own segregation. With the dopants in the middle, the bonds of a face's layer change by 0.44 Å, though the film passes our mark, so the values that count from it include that rearrangement.", "r²SCAN+rVV10": 1.396, "r²SCAN": 1.294, "PBEsol": 1.151, "LDA": 1.127, "one-shot HSE06": 1.143}, {"member": "ZrO2", "note": "Its record lists doubts. With the dopants in the second layer, the O vacancy has ended at or partly at the top face, so the values there include its own segregation. With the dopants in the middle, the bonds of a face's layer change by 0.38 Å, though the film passes our mark, so the values that count from it include that rearrangement.", "r²SCAN+rVV10": 1.163, "r²SCAN": 1.084, "PBEsol": 0.907, "LDA": 0.906, "one-shot HSE06": 0.961}, {"member": "Hf0.5Zr0.5O2", "note": "Its record lists doubts. With the dopants in the middle, a lower form only narrowly fails our mark for keeping the phase, so no value here counts from there. With the dopants in the second layer, the O vacancy has ended at or partly at the top face, so the values there include its own segregation. With the dopants in the middle, the bonds of a face's layer change by 0.31 Å, though the film passes our mark, so the values that count from it include that rearrangement."}], "agreement": {"margin": 0.03, "all methods": {"on_each_member's_sign": {"agree": 2, "disagree": 0}, "on_each_pair's_order": {"agree": 1, "disagree": 0}}, "r²SCAN against r²SCAN+rVV10": {"on_each_member's_sign": {"agree": 2, "disagree": 0}, "on_each_pair's_order": {"agree": 1, "disagree": 0}, "mean_difference": -0.0905, "mean_absolute_difference_as_percent_of_the_mean_size": 7.1, "mean_absolute_difference_in_changes_between_members_as_percent_of_their_mean_size": 9.9}, "PBEsol against r²SCAN+rVV10": {"on_each_member's_sign": {"agree": 2, "disagree": 0}, "on_each_pair's_order": {"agree": 1, "disagree": 0}, "mean_difference": -0.25, "mean_absolute_difference_as_percent_of_the_mean_size": 19.6, "mean_absolute_difference_in_changes_between_members_as_percent_of_their_mean_size": 4.7}, "LDA against r²SCAN+rVV10": {"on_each_member's_sign": {"agree": 2, "disagree": 0}, "on_each_pair's_order": {"agree": 1, "disagree": 0}, "mean_difference": -0.263, "mean_absolute_difference_as_percent_of_the_mean_size": 20.6, "mean_absolute_difference_in_changes_between_members_as_percent_of_their_mean_size": 5.2}, "one-shot HSE06 against r²SCAN+rVV10": {"on_each_member's_sign": {"agree": 2, "disagree": 0}, "on_each_pair's_order": {"agree": 1, "disagree": 0}, "mean_difference": -0.227, "mean_absolute_difference_as_percent_of_the_mean_size": 17.8, "mean_absolute_difference_in_changes_between_members_as_percent_of_their_mean_size": 21.9}}}, {"quantity": "the solution energy in the top layer, against the dopants' and the host's own compounds, in eV for each atom of the first-named dopant", "methods_and_checks": ["Single points, in VASP unless another code is named, on r²SCAN+rVV10 structures that the learned potential PET-MAD searched, at 0 K with static nuclei. One-shot HSE06 is HSE06's energy and levels on r²SCAN+rVV10's orbitals, without self-consistency. Each member is in the lowest form that was found to keep its phase and its dopants' depth, and their sites in those needn't be alike. r²SCAN+rVV10's segregation energies, against 4 estimated from annealed surfaces (Y in ZrO2 and Al2O3, Ca in MgO and Mg in Al2O3): 143% off on average (our mark is 50%), and 3 are too large in size; 4 of 4 have the right sign. This missed our marks. Their trends across dopants, and the solution energies, are unchecked. A search with twice the effort, from another seed, found a lower form, by over 0.05 eV a cell, in 3 of 35 of the dopants' depths that keep their phase. The largest gain was 1.05 eV a cell, or 70% of their mean solution energy."], "members": [{"member": "HfO2", "note": "Its record lists doubts. With the dopants in the second layer, the O vacancy has ended at or partly at the top face, so the values there include its own segregation. With the dopants in the middle, the bonds of a face's layer change by 0.44 Å, though the film passes our mark, so the values that count from it include that rearrangement.", "r²SCAN+rVV10": -0.164, "r²SCAN": -0.121, "PBEsol": -0.224, "LDA": -0.374, "one-shot HSE06": -0.17}, {"member": "ZrO2", "note": "Its record lists doubts. With the dopants in the second layer, the O vacancy has ended at or partly at the top face, so the values there include its own segregation. With the dopants in the middle, the bonds of a face's layer change by 0.38 Å, though the film passes our mark, so the values that count from it include that rearrangement.", "r²SCAN+rVV10": -0.074, "r²SCAN": -0.039, "PBEsol": -0.256, "LDA": -0.457, "one-shot HSE06": -0.182}, {"member": "Hf0.5Zr0.5O2", "note": "Its record lists doubts. With the dopants in the middle, a lower form only narrowly fails our mark for keeping the phase, so no value here counts from there. With the dopants in the second layer, the O vacancy has ended at or partly at the top face, so the values there include its own segregation. With the dopants in the middle, the bonds of a face's layer change by 0.31 Å, though the film passes our mark, so the values that count from it include that rearrangement.", "r²SCAN+rVV10": -0.182, "r²SCAN": -0.118, "PBEsol": -0.276, "LDA": -0.469, "one-shot HSE06": -0.162}], "agreement": {"margin": 0.03, "all methods": {"on_each_member's_sign": {"agree": 3, "disagree": 0}, "on_each_pair's_order": {"agree": 0, "disagree": 1, "too_close_to_tell": 2}}, "r²SCAN against r²SCAN+rVV10": {"on_each_member's_sign": {"agree": 3, "disagree": 0}, "on_each_pair's_order": {"agree": 2, "disagree": 0, "too_close_to_tell": 1}, "mean_difference": 0.0473, "mean_absolute_difference_as_percent_of_the_mean_size": 33.8, "mean_absolute_difference_in_changes_between_members_as_percent_of_their_mean_size": 26.9}, "PBEsol against r²SCAN+rVV10": {"on_each_member's_sign": {"agree": 3, "disagree": 0}, "on_each_pair's_order": {"agree": 0, "disagree": 1, "too_close_to_tell": 2}, "mean_difference": -0.112, "mean_absolute_difference_as_percent_of_the_mean_size": 80.0, "mean_absolute_difference_in_changes_between_members_as_percent_of_their_mean_size": 113.0}, "LDA against r²SCAN+rVV10": {"on_each_member's_sign": {"agree": 3, "disagree": 0}, "on_each_pair's_order": {"agree": 0, "disagree": 1, "too_close_to_tell": 2}, "mean_difference": -0.293, "mean_absolute_difference_as_percent_of_the_mean_size": 209.5, "mean_absolute_difference_in_changes_between_members_as_percent_of_their_mean_size": 160.2}, "one-shot HSE06 against r²SCAN+rVV10": {"on_each_member's_sign": {"agree": 3, "disagree": 0}, "on_each_pair's_order": {"agree": 0, "disagree": 0, "too_close_to_tell": 3}, "mean_difference": -0.0313, "mean_absolute_difference_as_percent_of_the_mean_size": 31.9, "mean_absolute_difference_in_changes_between_members_as_percent_of_their_mean_size": 118.5}}}, {"quantity": "the change in the top's vacuum level over the bottom's, with the dopants in the top layer, in eV", "methods_and_checks": ["Single points, in VASP unless another code is named, on r²SCAN+rVV10 structures that the learned potential PET-MAD searched, at 0 K with static nuclei. One-shot HSE06 is HSE06's energy and levels on r²SCAN+rVV10's orbitals, without self-consistency. Each member is in the lowest form that was found to keep its phase and its dopants' depth, and their sites in those needn't be alike. It hasn't been checked against measurements. A search with twice the effort, from another seed, found a lower form, by over 0.05 eV a cell, in 3 of 35 of the dopants' depths that keep their phase. The largest gain was 1.05 eV a cell, or 70% of their mean solution energy. A doped film often has several nearly tied forms, and which is lowest can change the vacuum's step by 1 eV, or as much as its whole size."], "members": [{"member": "HfO2", "note": "Its record lists doubts. With the dopants in the second layer, the O vacancy has ended at or partly at the top face, so the values there include its own segregation. With the dopants in the middle, the bonds of a face's layer change by 0.44 Å, though the film passes our mark, so the values that count from it include that rearrangement.", "r²SCAN+rVV10": -0.9, "r²SCAN": -0.9, "PBEsol": -0.87, "LDA": -0.86}, {"member": "ZrO2", "note": "Its record lists doubts. With the dopants in the second layer, the O vacancy has ended at or partly at the top face, so the values there include its own segregation. With the dopants in the middle, the bonds of a face's layer change by 0.38 Å, though the film passes our mark, so the values that count from it include that rearrangement.", "r²SCAN+rVV10": -0.69, "r²SCAN": -0.7, "PBEsol": -0.68, "LDA": -0.67}, {"member": "Hf0.5Zr0.5O2", "note": "Its record lists doubts. With the dopants in the middle, a lower form only narrowly fails our mark for keeping the phase, so no value here counts from there. With the dopants in the second layer, the O vacancy has ended at or partly at the top face, so the values there include its own segregation. With the dopants in the middle, the bonds of a face's layer change by 0.31 Å, though the film passes our mark, so the values that count from it include that rearrangement.", "r²SCAN+rVV10": -0.68, "r²SCAN": -0.68, "PBEsol": -0.67, "LDA": -0.67}], "agreement": {"margin": 0.05, "all methods": {"on_each_member's_sign": {"agree": 3, "disagree": 0}, "on_each_pair's_order": {"agree": 2, "disagree": 0, "too_close_to_tell": 1}}, "r²SCAN against r²SCAN+rVV10": {"on_each_member's_sign": {"agree": 3, "disagree": 0}, "on_each_pair's_order": {"agree": 2, "disagree": 0, "too_close_to_tell": 1}, "mean_difference": -0.00333, "mean_absolute_difference_as_percent_of_the_mean_size": 0.4, "mean_absolute_difference_in_changes_between_members_as_percent_of_their_mean_size": 4.5}, "PBEsol against r²SCAN+rVV10": {"on_each_member's_sign": {"agree": 3, "disagree": 0}, "on_each_pair's_order": {"agree": 2, "disagree": 0, "too_close_to_tell": 1}, "mean_difference": 0.0167, "mean_absolute_difference_as_percent_of_the_mean_size": 2.2, "mean_absolute_difference_in_changes_between_members_as_percent_of_their_mean_size": 9.1}, "LDA against r²SCAN+rVV10": {"on_each_member's_sign": {"agree": 3, "disagree": 0}, "on_each_pair's_order": {"agree": 2, "disagree": 0, "too_close_to_tell": 1}, "mean_difference": 0.0233, "mean_absolute_difference_as_percent_of_the_mean_size": 3.1, "mean_absolute_difference_in_changes_between_members_as_percent_of_their_mean_size": 13.6}}}]}